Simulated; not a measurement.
{"formula": "Bi2SiO5", "space_group": "Cmc2_1", "property": "point defect", "of": {"defect": "interstitial H"}, "method": {"name": "DD-RSH-CAM supercell at one k-point, with the atoms held where r²SCAN left them after a search in PBEsol, and corrected for its size", "program": "VASP 6.6.1, with our DFT code for the band gap and the permittivities, and pydefect 0.10.1 for the correction", "known_error": "Hydrogen's levels were 0.13 eV from measured ones on average in eight semiconductors, though in wide gaps it came out deep where a shallow state is also seen."}, "notes": ["Charges from +1 to −1 were calculated, in a supercell of 64 atoms whose images lie 9.7 Å apart. There, at one mean-value k-point, away from Γ, VASP relaxed eleven defect structures with PBEsol, and then, with r²SCAN, the best at each charge that the defect held. A relaxation stops, often at its first step in the second functional, once it is predicted to gain under 4 meV more in the first or 8 meV in the second, and that gain is counted. One that runs out of steps may have up to 50 meV left. The size correction (after Kumagai and Oba) uses a static permittivity of 16 to 46 by axis.", "Only its likeliest places were calculated, so a lower one may have been missed. Only the nearest neighbours are listed, so longer bonds may be left out.", "In our tests on nine oxides of Zn, Cd or main-group metals, DD-RSH-CAM's gap was always wider than the measured one, by 0.7 eV on average. So this gap may be too wide, and levels may lie nearer one edge or both than is given.", "The remaining notes are on the crystal's structure and ground state.", "With spin–orbit coupling a gap in r²SCAN is usually too narrow, so it needn't be nearer the real one than the gap without."], "structure": {"cell": {"a": 15.236, "b": 5.49, "c": 5.34}, "sites": [["Bi", "8b", 0.1654, 0.2186, 0], ["Si", "4a", 0, 0.3223, 0.4382], ["O", "4a", 0, 0.4777, 0.7036], ["O", "8b", 0.0909, 0.1741, 0.4179], ["O", "8b", 0.2512, 0.4864, 0.2248]], "relaxed_in": "r²SCAN", "starting_structure": "a calculated one from the Materials Project"}, "values": {"host_band_gap_eV": 4.92, "stable_charges": [1, -1], "transition_levels": [{"charges": "+1/-1", "above_valence_band_eV": 4.27, "below_conduction_band_eV": 0.66}]}, "ground_state": {"method": "r²SCAN", "program": "our DFT code", "energy_above_hull_meV_per_atom": 11, "magnetic_order": "none"}, "notes_on_the_results": {"notes": ["VASP then ran DD-RSH-CAM on three of the defect's structures and on the perfect cell, with the atoms held. Those are the states that were stable in r²SCAN or might become so, and the hybrid hasn't tested any other charge. The valence-band top is the perfect cell's highest level, moved by r²SCAN's step from its k-point to the true top, and the gap of 4.9 eV is DD-RSH-CAM's by our DFT code. These values leave out spin–orbit coupling, which narrows the ground state's gap by 0.35 eV. DD-RSH-CAM's share of exact exchange falls from 100% at short range to 22% at long range, which is the inverse of the crystal's electronic permittivity, and is half way between at 0.4 Å.", "As the Fermi level rises through the gap, the defect's charge goes from +1 to −1. (+1/−1) lies 4.27 eV above the valence-band top and 0.66 eV below the conduction-band bottom. It takes more than one electron at once (negative U), and there the charge 0 lies 0.65 eV higher by a hydrogen-like estimate.", "Counting from the valence-band top, the study from r²SCAN's energies, in HSE06's gap of 4.0 eV, has (+1/−1) at 3.30 eV. That puts (+1/−1) 0.72 eV below HSE06's conduction-band bottom.", "At a charge of +1, it has 1 O at 0.97 Å. At a charge of −1, it has 1 Si at 1.54 Å.", "The remaining notes are on the crystal's structure and ground state.", "Without spin–orbit coupling, a wide gap in r²SCAN of an oxide of Bi is typically within about 10% of the measured edge of absorption."]}, "run_times": {"this_property": ["Our DFT code, r²SCAN DFPT permittivity and Born charges with their ground state (16 atoms, 36 k-points, 36-point k-mesh for the density and further k-points of its own for the field's response): 14 s on 16 vCPUs (AMD EPYC).", "Our DFT code, RPA@r²SCAN dielectric matrix at one q-point with its ground state (16 atoms, 4 k-points, 932 empty bands, 150 eV screening cutoff): 20 s on 16 vCPUs (AMD EPYC).", "Our DFT code, DD-RSH-CAM single point (16 atoms, 24 k-points): 34 s on 16 vCPUs (AMD EPYC).", "Our DFT code, HSE06 single point (16 atoms, 24 k-points): 20 s on 16 vCPUs (AMD EPYC).", "Our DFT code, r²SCAN single point with band energies (16 atoms, 100 k-points, bands at 4 k-points): 19 s on 4 vCPUs (AMD EPYC).", "Our DFT code, r²SCAN DFPT Γ-point phonons, permittivity and Born charges with their ground state (16 atoms, 36 k-points, 36-point k-mesh for the density and further k-points of its own for the field's response): 72 s on 4 vCPUs (AMD EPYC 9R05).", "Our DFT code, r²SCAN DFPT Γ-point phonons with their ground state (16 atoms, 200 k-points): 54 s on 16 vCPUs (AMD EPYC).", "pydefect, finite-size charge corrections, 13 runs: 2 to 4 s each on 4 vCPUs, summing to 35 s.", "Its runs, timed or not, include those on the perfect crystal, and the semilocal search for the defect's structures."]}}